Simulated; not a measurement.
{"formula": "MgGeF6·6H2O", "space_group": "P2_1/c", "property": "band gap", "method": {"name": "HSE06, without phonons or spin–orbit coupling, but for the values that name the coupling", "program": "dft", "known_error": "In our tests on crystals of molecules or rare-gas atoms, HSE06's gap was 2 to 4.6 eV narrower than our G₀W₀'s and 3.8 narrower than one measured band gap, though 0.3 above one edge of absorption."}, "values": {"band_gap_eV": 7.22, "gap_type": "direct", "valence_top_at": "Γ", "conduction_bottom_at": "Γ", "least_direct_gap_eV": 7.22, "band_gap_with_spin_orbit_eV": 7.22}, "structure": {"cell": {"a": 6.423, "b": 9.378, "c": 8.456, "beta": 98.89}, "sites": [["Mg", "2a", 0, 0, 0], ["Ge", "2d", 0.5, 0, 0.5], ["O", "4e", 0.0565, 0.0484, 0.7756], ["O", "4e", 0.164, 0.1769, 0.0908], ["O", "4e", 0.2765, 0.6158, 0.5329], ["H", "4e", 0.0442, 0.5738, 0.8178], ["H", "4e", 0.1929, 0.0386, 0.7411], ["H", "4e", 0.2699, 0.7183, 0.5158], ["H", "4e", 0.2364, 0.1797, 0.2003], ["H", "4e", 0.2449, 0.235, 0.0271], ["H", "4e", 0.3839, 0.5996, 0.6252], ["F", "4e", 0.2539, 0.5958, 0.9765], ["F", "4e", 0.3682, 0.1539, 0.4027], ["F", "4e", 0.4489, 0.066, 0.6905]], "relaxed_in": "r²SCAN+rVV10", "starting_structure": "a calculated one from the Materials Project"}, "ground_state": {"method": "r²SCAN+rVV10", "program": "dft", "energy_above_hull_meV_per_atom": 6, "band_gap_eV": 5.8, "magnetic_order": "none"}, "notes_on_the_results": {"notes": ["Spin–orbit coupling doesn't change the gap in r²SCAN on this structure, and so is taken not to change HSE06's."]}, "run_times": {"this_property": ["HSE06 single point with band energies (52 atoms, 12 k-points, bands at 6 k-points): 42 s on 16 vCPUs (Intel Xeon).", "r²SCAN single point, 2 runs (52 atoms): 12 s (24 k-points) and 29 s (84 k-points) on 16 vCPUs (Intel Xeon).", "r²SCAN single point with band energies, 2 runs (52 atoms, 24 k-points): 11 s (bands at 5 k-points) and 17 s (bands at 70 k-points) on 16 vCPUs (Intel Xeon).", "r²SCAN+SOC single point with band energies (52 atoms, 24 k-points, with a search for the band edges over many further k-points): 56 s on 16 vCPUs (Intel Xeon).", "Together these used 45 vCPU-minutes.", "Of these, the runs added for a study of the band edges with spin–orbit coupling (methods run: r²SCAN, r²SCAN+SOC) used 33 vCPU-minutes.", "A calculation may also rest on runs that weren't added for it."]}}